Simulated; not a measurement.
{"formula": "FeAl2B2", "space_group": "P4/mbm", "property": "magnetocrystalline anisotropy and orbital moments", "method": {"name": "r²SCAN with spin–orbit coupling, in the projected form, by second variation, summed by tetrahedra, without the spins' canting", "program": "dft", "known_error": "On 20 ferromagnetic metals in our tests, given their measured structures and orders, it had the measured easy direction for 16 and the anisotropy constant within a factor of two for 10, but another order can reverse its sign. r²SCAN has no unique form for spins that can tilt. On 60 random magnets with small cells, in the DFT code but with smearing, older PAW data and coarser k-meshes, the spin–orbit part in its multicollinear form, which we trust less, differed from the projected form's by a median of 21%, and had the other sign for 6."}, "notes": ["The anisotropy is for 0 K, and includes the dipolar energy. We haven't tested the orbital moments against measurements.", "The remaining notes are on the crystal's structure and ground state.", "r²SCAN puts the magnetic metals Cr, Fe and Co too low in energy beside many of their compounds, so one that has been made can seem unstable, most of all where that element is among its competing phases.", "r²SCAN can give a metal moments that are too large, or that the real one lacks, and can choose the wrong order."], "caution": "The crystal's structure or ground state is in some doubt; see the notes after the results.", "structure": {"cell": {"a": 5.497, "c": 3.153}, "sites": [["Fe", "2a", 0, 0, 0], ["Al", "4h", 0.1855, 0.6855, 0.5], ["B", "4g", 0.3906, 0.8906, 0]], "relaxed_in": "r²SCAN", "starting_structure": "a calculated one from the Alexandria database"}, "values": {"anisotropy_constant_MJ_per_m3": 0.063, "anisotropy_energy_meV_per_magnetic_atom": 0.019, "easy_axis": "c", "direction_is_clear_of_the_k_point_error": true, "orbital_moments_μB": {"spins along c": {"Fe": 0.011}, "spins along a": {"Fe": 0.015}}}, "ground_state": {"method": "r²SCAN", "program": "dft", "energy_above_hull_meV_per_atom": 66, "magnetic_order": "antiferromagnetic", "kind_of_order_is_decided_in_this_method": false}, "notes_on_the_results": {"notes": ["In the calculated order, spins are parallel out to 3.15 Å, and opposed in all of the Fe–Fe pairs at 3.89 Å and in all at 5.00 Å. The real crystal's pattern can be another.", "Spin–orbit coupling is added to the collinear state by second variation. In r²SCAN the spin moments within atomic spheres are Fe ±0.75 μB.", "The easy axis is c. Spins at right angles to it, along a, cost 0.0187 meV per magnetic atom more, so K = 0.063 MJ/m³, to within about 0.010 from the k-points and how they are summed.", "In meV per magnetic atom, the energy along a less that along c is made of +0.0096 from spin–orbit coupling in second variation with smearing, +0.0059 from removing the smearing and +0.0032 from the dipolar fields between the atoms (without a sample's shape). Half the change in each element's spin–orbit energy is Fe +0.0088, Al +0.0001, B +0.0000. That splits what two elements cause together equally between them, and would add up to the first part if second order were exact. The shares leave out what removing the smearing adds, so they are at best a rough guide to which element causes the anisotropy.", "Orbital moments are means over a site's atoms, projected on orthogonalised (Löwdin) atomic orbitals, in second variation, and positive where parallel to the atom's spin.", "The dipolar part is summed over the spin density of the run without spin–orbit coupling. It leaves out each atom's field on itself, taking an atom to be all the points that lie nearest to it. With touching spheres as the atoms, it would be +0.0036 meV per magnetic atom, in place of +0.0032.", "In its projected form, r²SCAN sees the spin density only along the direction that is being tested, so a tilt of the spins away from that direction has no exchange field. Symmetry lets the spins cant when they lie along some of these directions. The projected form leaves out the energy of that canting, which can exceed the whole anisotropy, and reverse its sign.", "The finest k-mesh has 3,456 points. The directions' energies are summed on it by tetrahedra, which have no smearing but converge more slowly with the k-mesh. The density, the spin and orbital moments and the elements' shares have a Gaussian smearing of 0.1 eV. The PAW data and the cutoff, of 561 eV, are the defaults of the DFT code.", "The remaining notes are on the crystal's structure and ground state.", "The magnetic order is undecided, since the lowest states are too close to rank with confidence."]}, "run_times": {"this_property": ["r²SCAN single point (10 atoms, 432 k-points, spin-polarised): 13 s on 4 vCPUs (Intel Xeon).", "NumPy and SciPy, dipolar sum over the spin density: 3 s on 4 vCPUs (Intel Xeon).", "r²SCAN single point with force-theorem magnetic anisotropy, continued from the converged state (10 atoms, 432 k-points, 3,456-point k-mesh for the non-self-consistent bands, spin-polarised): 1.8 min on 4 vCPUs (Intel Xeon).", "Together these used 8.3 vCPU-minutes."]}}